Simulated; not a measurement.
{"formula": "Ba2HfF8", "space_group": "Pnma", "property": "band gap under pressure", "method": {"name": "r²SCAN, from cells of slightly less and more volume with the shape and atoms relaxed, at 0 K", "program": "dft", "known_error": "In our tests of r²SCAN on nine mostly stiff crystals without moments, the gap's dE/d ln V was on average 1.0 eV from the measured one and its dE/dP 7 meV per GPa, though a soft crystal's error per GPa can be many times that."}, "notes": ["The slopes leave out spin–orbit coupling, which can change them.", "The remaining notes are on the crystal's structure and ground state.", "The gap of a halide in r²SCAN is typically 25 to 35% too narrow, by our tests."], "values": {"gap_slope_with_pressure_meV_per_GPa": 28.1, "gap_slope_with_log_volume_eV": -1.49, "least_direct_gap_slope_with_log_volume_eV": -1.55, "hydrostatic_bulk_modulus_GPa": 53.1}, "structure": {"cell": {"a": 9.692, "b": 5.6, "c": 11.897}, "sites": [["Ba", "4c", 0.0542, 0.25, 0.1603], ["Ba", "4c", 0.1387, 0.25, 0.5587], ["Hf", "4c", 0.2578, 0.25, 0.8588], ["F", "4c", 0.3528, 0.25, 0.0249], ["F", "4c", 0.3642, 0.25, 0.6929], ["F", "8d", 0.0932, 0.0111, 0.3628], ["F", "8d", 0.1435, 0.0168, 0.9619], ["F", "8d", 0.1573, 0.0119, 0.7547]], "relaxed_in": "r²SCAN", "starting_structure": "a guess, made by putting other elements into another crystal's structure, and relaxing or resizing it with learned potentials"}, "ground_state": {"method": "r²SCAN", "program": "dft", "energy_above_hull_meV_per_atom": 0, "band_gap_eV": 7.66, "band_gap_with_spin_orbit_eV": 7.64, "magnetic_order": "none"}, "notes_on_the_results": {"notes": ["With 2% less and more volume (steps of 0.02 in ln V), and the shape and atoms relaxed, the pressure changes by +1.12 and −1.00 GPa, which is a bulk modulus of 53.1 GPa. Each 1% of volume changes a by 0.59%, b by 0.30% and c by 0.11%.", "The r²SCAN gap changes by +29 meV when squeezed and by −30 meV when stretched, so dE/d ln V is −1.49 eV and dE/dP is 28.1 meV per GPa.", "The least direct gap changes by +29 meV when squeezed and by −33 meV when stretched, so its dE/d ln V is −1.55 eV and its dE/dP is 29.2 meV per GPa."]}, "run_times": {"this_property": ["r²SCAN relaxation in a fixed cell, 8 runs (44 atoms, 60 k-points): from 26 s (3 steps) to 67 s (4 steps) on 16 vCPUs (Intel Xeon), summing to 6.2 min.", "r²SCAN single point with band energies, 3 runs (44 atoms, 16 k-points): from 24 s (bands at 31 k-points) to 53 s (bands at 69 k-points) on 16 vCPUs (Intel Xeon), summing to 1.7 min.", "Together these used 2.1 vCPU-hours."]}}